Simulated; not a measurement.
{"material": "amorphous Zr₄₆La₂₄Hf₂₁Al₉ oxide", "family": "amorphous high-κ oxides", "design": {"base": "Zr", "second": "Hf", "second_percent": 21, "third": "Al", "third_percent": 9, "fourth": "La", "fourth_percent": 24, "nitrogen": 0}, "nominal_atomic_percent": {"Al": 3.17, "Hf": 7.41, "La": 8.47, "O": 64.73, "Zr": 16.23}, "method": "One cell of this glass, which learned potentials quenched from the melt and DFT then relaxed. One cell's values scatter about the glass's. Springs kept the hot anions from pairing. So fast a quench leaves more disorder than a real glass has, and the composition may really crystallise or unmix. VASP then calculated the cells in r²SCAN+rVV10 at one k-point, without spin. A cell counts as relaxed if no force is over 0.15 eV/Å. A learned potential proposes how the ions follow a strain or a field, and directions in which it slides are pinned. That can leave one cell's modulus a fifth too high. The moduli are Voigt's averages, an upper bound. Neighbours are counted within 1.32 times the cation's usual distance to its three nearest anions, and their means are over the cations. The mean bond length averages each kind of bond's median. The formation energy is from the elements' crystals and molecules, whose runs had their own cutoff and k-meshes, with no correction. The electrons' responses are plain r²SCAN's. The spectrum is of independent electrons on a finer mesh, with the empty bands raised by HSE06's shift. Tauc's line is fitted where α is 30,000 to 200,000 per cm, and no gap is given where it ends well below the cells' lowest transitions. The index is at 633 nm, from ε∞ in a finite field, with that spectrum's dispersion.", "check_against_measurements": {"summary": "Against measurements on dense films and bulk glasses of oxides and oxynitrides, this method's mean error, and its root-mean-square error in a change, were: density 1% low and 5% (45 cases); Young's modulus 18% low and 21% (29 cases); index 1% high and 3% (34 cases); dielectric constant κ 3% low and 37% (76 cases); Tauc gap 13% low and 23% (31 cases, and 1 with no value). Over amorphous materials of all sorts, they were 1% high and 2% for 50 bond lengths, and 1% high and 13% for 53 coordination numbers. No formation energy or thermal conductivity was compared.", "properties": {"density": {"bar": "met", "least_change_taken_as_resolved": "12%"}, "Young's modulus": {"bar": "missed, with an error in a change of 21% (23% among films), against a bar of 11% and 64% for predicting no change", "least_change_taken_as_resolved": "26%"}, "refractive index": {"bar": "missed, with an error in a change of 4.1% among films, against a bar of 3.5% and 19% for predicting no change", "least_change_taken_as_resolved": "7%"}, "dielectric constant κ": {"bar": "missed, with an error in a change of 37% (45% among films), against a bar of 15% and 90% for predicting no change", "least_change_taken_as_resolved": "57%"}, "Tauc gap": {"bar": "missed, with an error in a change of 23%, against a bar of 9% and 39% for predicting no change", "least_change_taken_as_resolved": "26%"}, "mean bond length": {"bar": "missed, with an error in a change of 2.7% among films, against a bar of 2% and 22% for predicting no change", "least_change_taken_as_resolved": "4%"}, "mean coordination number": {"bar": "missed, with an error in a change of 13% (15% among films), against a bar of 10% and 69% for predicting no change", "least_change_taken_as_resolved": "17%"}}}, "known_limit": "In the comparison with measurements, five of nine films with much La or Zr had a calculated κ of 1.6 to 1.8 times the measured one, though two of LaLuO₃ had a third too little. So a rise in κ that comes from adding either may not be real.", "atoms_in_the_cell": {"Al": 4, "Hf": 7, "La": 8, "O": 64, "Zr": 16}, "density_g_per_cm3": 5.994, "youngs_modulus_gpa": 109.58, "mean_coordination": 6.029, "mean_bond_length_angstrom": 2.181, "formation_energy_ev_per_atom": -3.646, "static_dielectric_constant": 21.413, "refractive_index": 2.043, "tauc_gap_ev": 5.322, "bulk_modulus_gpa": 91.024, "shear_modulus_gpa": 42.167, "electronic_dielectric_constant": 4.046, "hse06_gap_between_levels_at_gamma_ev": 5.012, "failures": [], "structure_from_the_learned_potential": {"cubic_cell_side_angstrom": 11.105, "positions_angstrom": {"Al": [[3.224, 4.842, 7.604], [3.433, 0.558, 3.358], [0.387, 7.698, 1.494], [8.538, 6.634, 0.508]], "Hf": [[5.647, 7.492, 0.498], [8.79, 8.199, 7.515], [8.611, 1.894, 8.376], [0.954, 4.868, 3.273], [2.296, 7.515, 7.095], [10.092, 10.399, 9.481], [8.7, 9.285, 1.738]], "La": [[5.455, 7.353, 8.228], [3.08, 7.834, 3.249], [5.637, 10.997, 9.529], [2.571, 9.163, 10.573], [10.775, 10.181, 5.378], [10.552, 3.588, 11.092], [6.018, 3.679, 10.238], [1.887, 1.265, 8.91]], "O": [[8.171, 0.249, 9.665], [10.03, 6.451, 7.445], [1.249, 9.251, 1.555], [10.446, 1.326, 9.006], [7.64, 2.662, 2.088], [3.182, 6.067, 9.05], [1.657, 5.584, 6.946], [6.49, 2.148, 8.303], [6.168, 1.555, 11.072], [7.334, 6.75, 6.761], [3.507, 0.079, 10.198], [0.995, 2.734, 7.141], [3.712, 8.937, 7.503], [1.52, 0.199, 6.5], [6.05, 1.299, 5.687], [5.01, 8.674, 10.172], [3.941, 3.918, 0.353], [5.886, 6.088, 10.159], [7.214, 10.655, 1.452], [8.575, 8.948, 5.571], [5.987, 4.259, 6.373], [8.421, 2.853, 10.297], [5.311, 6.721, 4.193], [7.344, 8.493, 3.028], [4.852, 8.864, 1.868], [0.25, 4.085, 5.036], [0.89, 10.49, 9.894], [1.857, 8.706, 5.554], [2.78, 5.597, 3.968], [4.052, 6.224, 6.67], [5.308, 3.605, 3.681], [7.557, 8.098, 0.328], [3.374, 3.657, 6.109], [1.037, 6.938, 11.103], [3.659, 10.044, 3.997], [8.209, 5.893, 4.425], [1.2, 8.006, 8.616], [4.11, 0.608, 7.522], [7.985, 3.359, 4.626], [10.147, 9.7, 7.54], [1.524, 4.505, 1.24], [2.317, 0.735, 2.029], [10.125, 9.954, 3.042], [0.463, 4.744, 9.177], [4.027, 3.517, 8.559], [9.478, 8.286, 9.472], [2.028, 3.079, 3.3], [8.721, 0.747, 6.709], [7.064, 9.374, 7.764], [10.177, 4.548, 2.348], [1.471, 2.29, 10.982], [9.447, 5.693, 10.51], [9.776, 10.429, 0.456], [3.673, 6.803, 0.948], [5.872, 9.341, 5.107], [5.07, 0.888, 2.813], [10.133, 1.632, 1.361], [3.288, 1.258, 4.956], [9.091, 3.728, 7.396], [7.486, 0.105, 4.009], [9.764, 7.546, 1.431], [0.435, 0.886, 4.041], [0.886, 6.865, 2.918], [7.42, 5.644, 1.465]], "Zr": [[10.866, 6.718, 9.395], [4.45, 4.971, 4.828], [8.308, 4.488, 2.853], [4.899, 2.41, 6.972], [6.579, 2.039, 3.78], [7.852, 4.731, 6.129], [5.881, 10.078, 3.08], [2.65, 2.721, 1.331], [7.036, 7.598, 4.758], [7.257, 10.715, 6.003], [2.735, 5.531, 10.933], [8.103, 1.19, 0.522], [1.494, 2.219, 5.202], [0.204, 0.141, 2.007], [3.241, 10.431, 6.089], [0.013, 4.452, 7.133]]}}, "structure_relaxed_by_dft": {"cubic_cell_side_angstrom": 11.111, "positions_angstrom": {"Al": [[3.228, 4.859, 7.597], [3.437, 0.552, 3.336], [0.388, 7.694, 1.493], [8.531, 6.637, 0.5]], "Hf": [[5.648, 7.446, 0.495], [8.786, 8.211, 7.527], [8.616, 1.913, 8.396], [0.932, 4.881, 3.28], [2.309, 7.518, 7.108], [10.082, 10.415, 9.491], [8.703, 9.279, 1.739]], "La": [[5.462, 7.356, 8.217], [3.073, 7.829, 3.235], [5.646, 10.977, 9.553], [2.578, 9.11, 10.526], [10.795, 10.149, 5.377], [10.565, 3.59, 11.099], [6.039, 3.678, 10.316], [1.884, 1.233, 8.916]], "O": [[8.174, 0.254, 9.671], [10.024, 6.454, 7.454], [1.273, 9.233, 1.549], [10.451, 1.33, 9.023], [7.656, 2.648, 2.089], [3.182, 6.142, 9.018], [1.658, 5.59, 6.944], [6.506, 2.192, 8.344], [6.177, 1.541, 11.099], [7.351, 6.757, 6.773], [3.506, 0.031, 10.184], [1.014, 2.737, 7.139], [3.705, 8.949, 7.537], [1.528, 0.18, 6.502], [6.061, 1.32, 5.708], [5.037, 8.665, 10.187], [3.945, 3.96, 0.381], [5.931, 6.081, 10.124], [7.215, 10.656, 1.468], [8.577, 8.954, 5.591], [6.011, 4.272, 6.38], [8.435, 2.853, 10.326], [5.296, 6.74, 4.187], [7.377, 8.512, 3.067], [4.906, 8.799, 1.895], [0.218, 4.116, 5.053], [0.869, 10.48, 9.937], [1.887, 8.701, 5.543], [2.773, 5.59, 3.964], [4.055, 6.235, 6.653], [5.336, 3.627, 3.668], [7.552, 8.102, 0.352], [3.402, 3.666, 6.122], [1.026, 6.934, 11.107], [3.676, 10.048, 3.976], [8.187, 5.896, 4.412], [1.179, 8.008, 8.618], [4.122, 0.624, 7.519], [7.999, 3.36, 4.623], [10.139, 9.723, 7.55], [1.515, 4.525, 1.255], [2.306, 0.762, 2.026], [10.148, 9.923, 3.034], [0.508, 4.774, 9.202], [4.025, 3.564, 8.588], [9.468, 8.297, 9.479], [2.006, 3.091, 3.324], [8.702, 0.768, 6.734], [7.055, 9.377, 7.778], [10.163, 4.559, 2.342], [1.518, 2.354, 10.945], [9.432, 5.692, 10.5], [9.761, 10.447, 0.46], [3.643, 6.822, 0.873], [5.866, 9.355, 5.128], [5.078, 0.888, 2.814], [10.17, 1.624, 1.348], [3.273, 1.249, 4.934], [9.106, 3.73, 7.423], [7.483, 0.104, 4.023], [9.772, 7.544, 1.403], [0.427, 0.872, 4.041], [0.862, 6.874, 2.935], [7.388, 5.655, 1.449]], "Zr": [[10.855, 6.727, 9.401], [4.455, 4.983, 4.817], [8.292, 4.491, 2.846], [4.926, 2.44, 7.016], [6.589, 2.031, 3.79], [7.88, 4.733, 6.133], [5.881, 10.075, 3.081], [2.645, 2.755, 1.348], [7.028, 7.599, 4.774], [7.258, 10.726, 6.016], [2.698, 5.516, 10.885], [8.119, 1.178, 0.538], [1.484, 2.208, 5.193], [0.217, 0.114, 1.997], [3.259, 10.437, 6.083], [0.022, 4.447, 7.139]]}}, "run_times": ["melt and quench on the learned potential PET-MAD-S 1.6 (with VASP's single points, to correct its pressure), 6 runs (97 to 102 atoms): 4,894 to 6,833 s each on 4 vCPUs (AMD EPYC, Intel Xeon).", "r²SCAN+rVV10 relaxation in VASP, 6 runs (97 to 102 atoms): 397 to 1,290 s each on 16 vCPUs (AMD EPYC, Intel Xeon).", "r²SCAN response to a field in VASP, 4 runs (97 to 99 atoms): 2,687 to 4,079 s each on 16 vCPUs (AMD EPYC).", "r²SCAN+rVV10 force constants in VASP, 4 runs (97 to 99 atoms): 600 to 929 s each on 16 vCPUs (AMD EPYC, Intel Xeon).", "r²SCAN+rVV10 elastic constants in VASP, 6 runs (97 to 102 atoms): 1,330 to 2,524 s each on 16 vCPUs (AMD EPYC, Intel Xeon).", "HSE06 levels in VASP, 4 runs (97 to 99 atoms): 359 to 545 s each on 16 vCPUs (AMD EPYC, Intel Xeon).", "r²SCAN optical spectrum in VASP, 4 runs (97 to 99 atoms): 748 to 1,158 s each on 16 vCPUs (AMD EPYC, Intel Xeon).", "r²SCAN response to a field in VASP (again, by damped steps, as the Born charges had missed their sum rule) (99 atoms): 3,556 s on 16 vCPUs (AMD EPYC)."]}